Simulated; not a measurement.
{"formula": "La2HfCo9", "space_group": "R-3m", "property": "magnetic ground state among collinear orders", "method": {"name": "r²SCAN", "program": "dft", "known_error": "On metals of V to Ni other than oxides and halides in our tests, it told rightly whether a magnet has a net moment or is an antiferromagnet in 82 of 96, made strong magnets' net moments 14% too large on average, and gave moments to 13 of 22 that have no magnetic order. Its competing phases and elements may have used any of our builds. Put on one zero, their energies agreed within 0.13 meV per atom in nine of ten, but about one magnetic run in fifty ended in another state."}, "notes": ["The moments are spins alone, and a site's is that within a sphere whose radius is about 0.4 of its atom's shortest bond.", "A label such as Co1 counts that element's sites, in the structure's order.", "The values with spin–orbit coupling rest on a further run, with no atom moved and the spins started along c. All the others leave it out.", "Moments that are too large can reverse the polarisation's sign, as they do in iron.", "r²SCAN puts the magnetic metals Cr, Fe and Co too low in energy beside many of their compounds, so one that has been made can seem unstable, most of all where that element is among its competing phases.", "In our tests r²SCAN made most magnetic metals' net moments too large, a few by over half. A weak moment can be several times too large, and even a large one may not be real."], "caution": "Some of these results are doubtful; see the notes after them.", "structure": {"cell": {"a": 4.834, "c": 26.263}, "sites": [["La", "6c", 0, 0, 0.1388], ["Hf", "3a", 0, 0, 0], ["Co", "3b", 0, 0, 0.5], ["Co", "6c", 0, 0, 0.329], ["Co", "18h", 0.1627, 0.8373, 0.4085]], "relaxed_in": "r²SCAN", "starting_structure": "a calculated one from the Alexandria database"}, "values": {"magnetic_order": "ferromagnetic", "kind_of_order_is_decided_in_this_method": true, "net_moment_μB_per_formula_unit": 11.53, "magnetisation_T": 0.76, "site_moments_μB": {"La": -0.27, "Hf": -0.4, "Co1": 1.23, "Co2": 1.61, "Co3": 1.7}, "spin_polarisation_at_fermi_level_percent": -53, "with_spin_orbit": {"sizes_of_spin_moments_μB": {"La": 0.27, "Hf": 0.4, "Co": {"from": 1.24, "to": 1.7}}, "net_spin_moment_μB_per_formula_unit": 11.57}, "without_it_on_the_same_k_points": {"sizes_of_spin_moments_μB": {"La": 0.27, "Hf": 0.41, "Co": {"from": 1.24, "to": 1.7}}, "net_spin_moment_μB_per_formula_unit": 11.56}, "list_of_orders": [{"order": "parallel spins", "energy_meV_per_magnetic_atom": 0}, {"order": "spins opposed in none of the Co2–Co3 pairs at 2.35 Å, none at 2.49 Å, half of the Co1–Co3 pairs at 2.76 Å and half of the Co1–Co2 pairs at 4.49 Å", "energy_meV_per_magnetic_atom": 11.8}, {"order": "spins opposed in half of the Co2–Co3 pairs at 2.35 Å, half at 2.49 Å, half of the Co1–Co3 pairs at 2.76 Å and none of the Co1–Co2 pairs at 4.49 Å", "energy_meV_per_magnetic_atom": 36}, {"order": "spins opposed in all of the Co2–Co3 pairs at 2.35 Å, none at 2.49 Å, none of the Co1–Co3 pairs at 2.76 Å and none of the Co1–Co2 pairs at 4.49 Å", "energy_meV_per_magnetic_atom": 57}]}, "ground_state": {"method": "r²SCAN", "program": "dft", "energy_above_hull_meV_per_atom": 149}, "notes_on_the_results": {"notes": ["By their coarse meshes of k-points, the list's energies can be several meV off.", "The polarisation is averaged over about 0.1 eV, and is negative since it favours the minority spin.", "The opposed moments on La and Hf are too small to count in the order's name, and over 0.5 μB they would make it ferrimagnetic.", "This is the lowest state found from 17 collinear starts. The list's distances and energies, per Co, are from rougher runs with fewer k-points, on the structure relaxed from parallel spins. The list leaves out further states, from +40 up."]}}